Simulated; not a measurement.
{"formula": "Ti5RhSb2", "space_group": "I4/mcm", "property": "magnetic moments under pressure", "method": {"name": "r²SCAN, from cells of slightly less and more volume with the shape and atoms relaxed, at 0 K", "program": "dft", "known_error": "In our tests of r²SCAN on three strongly magnetic metals, the net moment's fall with pressure was within 12% of the measured one in two of them, but three times too small in YFe₂, and in 29 crystals whose d ln m/d ln V was 1 or more, another meta-GGA found no magnetic order in half, and typically differed by a factor of two in the rest."}, "notes": ["The values leave out spin–orbit coupling."], "caution": "Some of these results are doubtful; see the notes after them.", "values": {"log_moment_slope_with_log_volume": 4.04, "hydrostatic_bulk_modulus_GPa": 120}, "structure": {"cell": {"a": 10.449, "c": 5.241}, "sites": [["Ti", "4b", 0, 0.5, 0.25], ["Ti", "16k", 0.0731, 0.2104, 0], ["Rh", "4a", 0, 0, 0.25], ["Sb", "8h", 0.1632, 0.6632, 0]], "relaxed_in": "r²SCAN", "starting_structure": "a calculated one from the Materials Project"}, "ground_state": {"method": "r²SCAN", "program": "dft", "energy_above_hull_meV_per_atom": 49, "magnetic_order": "antiferromagnetic"}, "notes_on_the_results": {"notes": ["With 2% less and more volume (steps of 0.02 in ln V), and the shape and atoms relaxed, in the same magnetic order, the pressure changes by +2.52 and −2.29 GPa, which is a bulk modulus of 120 GPa. Each 1% of volume changes a by 0.31% and c by 0.39%.", "The integral of the spin density's size, which is 0.43 μB per atom, changes by −8.20% when squeezed and by +7.95% when stretched, so d ln m/d ln V is 4.04.", "Its elastic constants didn't settle whether the structure is mechanically stable, and these results are for it with its symmetry kept.", "The remaining notes are on the crystal's structure and ground state.", "DFT often gives a metal weak moments that the real one lacks, so this one's may not be real."]}, "run_times": {"this_property": ["r²SCAN relaxation in a fixed cell, 5 runs (32 atoms, 160 k-points, spin-polarised): from 88 s (1 step) to 9.4 min (3 steps) on 16 vCPUs, summing to 20 min."]}}